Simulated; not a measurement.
{"formula": "CsV2WO8", "space_group": "P-3m1", "property": "band gap", "method": {"name": "HSE06, without phonons or spin–orbit coupling", "program": "dft", "known_error": "In our tests HSE06 and r²SCAN disagreed on which magnets are half-metals, as on Co₂MnSi and Co₂FeSi, and we have no test of one spin's gap against measurement."}, "notes": ["HSE06 exaggerates a metal's splitting of the spins, and can make a half-metal of one that really has no such gap, or no moments.", "The calculation keeps the crystal's symmetry, so it could miss a gap that needs orbitals or charges to order, or atoms to pair.", "Spin–orbit coupling, which is left out, can open a gap in a partly filled 4d or 5d shell.", "An atomic sphere holds only a third to three quarters of a 4d or 5d ion's spin.", "The remaining notes are on the crystal's structure and ground state.", "The magnetic orders were compared without spin–orbit coupling, which is strong on W, and can change which is lowest.", "r²SCAN+U can choose the wrong magnetic order, or give one to a crystal that really has none.", "A U can give moments to a compound with one d electron that really has none, as it does the metal SrVO₃, and VO₂, whose ions really pair."], "caution": "Some of these results are doubtful; see the notes after them.", "structure": {"cell": {"a": 5.57, "c": 8.205}, "sites": [["Cs", "1a", 0, 0, 0], ["V", "2d", "1/3", "2/3", 0.2907], ["W", "1b", 0, 0, 0.5], ["O", "2d", "1/3", "2/3", 0.0937], ["O", "6i", 0.1618, 0.8382, 0.3626]], "relaxed_in": "r²SCAN+U (U = 1 eV on V and 3 eV on W)", "starting_structure": "a calculated one from the Alexandria database"}, "values": {"band_gap_eV": 0.0, "gap_of_one_spin_eV": 3.98, "sizes_of_the_largest_moments_within_atomic_spheres_μB": {"W": 0.27, "V": 0.2}}, "ground_state": {"method": "r²SCAN+U", "program": "dft", "energy_above_hull_meV_per_atom": 45, "band_gap_eV": 0.0, "band_gap_with_spin_orbit_eV": 0.0, "magnetic_order": "ferromagnetic", "kind_of_order_is_decided_in_this_method": false}, "notes_on_the_results": {"notes": ["Those differ slightly, which adds to the error of any difference between the runs, and can by itself fail a check.", "It is a half-metal in HSE06: the minority spin has a gap of 3.98 eV, with the Fermi level about 3.5 eV above the gap's lower edge.", "In r²SCAN+U it is a half-metal too.", "The remaining notes are on the crystal's structure and ground state.", "The magnetic order is undecided, since the lowest states are too close to rank with confidence.", "The V and W ions lie on a symmetry axis and, by a rough count from the net moment, may have their d level partly filled, and no run started from a Jahn–Teller distortion that alternates from ion to ion. So r²SCAN+U could have missed a gap that needs such a distortion, or an order of the orbitals or charges.", "The ground state's Fermi level lies about 0.7 eV above a gap of about 2.0 eV, with 1 electron between them for every 12 atoms.", "The crystal comes out as a metal with its U, which suits insulators: a U favours moments, and an order of charges or orbitals that would open a gap can be missed."]}, "run_times": {"this_property": ["HSE06 single point with band energies, 2 runs (12 atoms, 100 k-points, bands at 5 k-points, spin-polarised): 87 s to 1.9 min each on 16 vCPUs (Intel Xeon).", "PBEsol+U single point, 2 runs (12 atoms, 18 k-points, spin-polarised): 8 to 10 s each on 4 vCPUs (Intel Xeon).", "PBEsol+U search for the lowest filling of the orbitals (12 atoms, 18 k-points, spin-polarised, light settings): 56 s on 4 vCPUs (Intel Xeon).", "PBEsol+U single point, 3 runs (12 atoms, 18 k-points, spin-polarised): 9 to 10 s each on 4 vCPUs (Intel Xeon), summing to 28 s.", "Together these used 60 vCPU-minutes."]}}